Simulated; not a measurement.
{"what": "Decomposition of CF3CHCHC(CF3)O in the gas", "formula": "C5H2OF6", "about": "The first step by which one uncharged molecule falls into two, in the gas, which competes with atomic layer deposition. Routes of several steps, chains of radicals, reactions between molecules and those on surfaces weren't searched, and any of them can be far faster. The molecule is a precursor, a co-reactant or a possible by-product of a cycle that deposits a conductor, and may never have been made. Formulas show which atoms are joined, and no multiple bonds.", "method": {"program": "The DFT code, in Gaussian basis sets, with all electrons and scalar relativity (X2C), but for the values that are marked as in plane waves.", "search": "The learned potential OrbMol-v2 searched each species' shapes, conformers and spins. It also ranked the breaking of every bond outside a ring, and the usual eliminations, in which an atom or group moves through a ring of up to six to another that then leaves. It sought the saddles of up to six with low products. DFT followed the loss of each ligand from a metal, and what the potential found likeliest of the rest. Retro-ene steps, those that break two bonds of a ring, and most within one alkyl group weren't searched.", "structures": "The lowest few forms of each low spin, and the saddles, were relaxed in PBE0-D3(BJ), which also gave the harmonic vibrations. That used x2c-TZVPPall on C and H, and the energies' basis on other atoms.", "energies": "Single points on those structures, each with a search for lower electronic states, in x2c-TZVPPall (quadruple zeta from K on) with added diffuse functions, and with no counterpoise correction. Open shells are unrestricted, and so is a singlet where that lowers it. Each species has the spin that is lowest in ωB97M-V, which is the main method, and a saddle has the molecule's. ωB97M(2) is a double hybrid, which can fail badly for a partly filled d shell.", "CCSD(T)": "On restricted Hartree–Fock orbitals, in x2c-TZVPPall, plus MP2's change on going to x2c-QZVPPall with added diffuse functions. Hf to Hg instead have cc-pwCVTZ-PP and cc-pwCVQZ-PP, with core potentials. The valence is correlated, with any shells just under it. It isn't extrapolated to a complete basis.", "plane_waves": "Four functionals that are used on metals' surfaces are shown for comparison, and enter no rate. They are PAW single points on the same structures and spins, with 10 Å or more between periodic images, and cutoffs centred on 510 or 570 eV. RPBE has no dispersion, and optB88-vdW is close kin to rev-vdW-DF2, so their agreement shows little.", "thermal_terms": "An ideal gas of rigid rotors with unscaled harmonic vibrations, in one conformer. The entropy of modes under about 100 cm⁻¹ is damped by Grimme's formula. All the methods share these terms, and the spin–orbit shift.", "charges_and_bond_orders": "Intrinsic charges come from the DFT code's own form of intrinsic atomic orbitals, and bond orders are Wiberg–Mayer indices in similar orbitals.", "rates": "A channel with a saddle has transition-state theory's rate, with no tunnelling. One without is a rough ceiling, as no path was calculated: the equilibrium constant, times the rate at which its products would rejoin at every collision of hard spheres 5 Å across. That ceiling and kT/h cap every channel. A barrier to rejoining, a change of spin or the need to line up can make the real rate lower by powers of ten. Each is then slowed to 100 Pa of N2 by Lindemann and Hinshelwood's formula, with strong collisions and harmonic states. They're forward rates alone, and an error of 10 kJ/mol changes one 8-fold at 300 °C. The shared entropies' error can be tenfold too, and isn't in the spread."}, "check_against_measurements": "On 36 measured main-group bond enthalpies (nearly all to H, halogens or alkyls, and none of them to Ga or In), ωB97M-V is off by a mean of 10 kJ/mol (3.1%), and passes the marks that were set beforehand. A check on 9 measured activation energies (of β-hydride elimination from alkyls of B, Al and Ga, and of the decay of SiH4, Si2H6 and GeH4) missed its marks, as only 5 gave a saddle in PBE0. With ωB97M-V added for such saddles, 9 of the same cases give one, and ωB97M-V is off by a mean of 10 kJ/mol (6.3%), and most on Si2H6, whose saddle lies under its products. Its changes between like molecules are 83% off, and too few are clear for a verdict. Those had too few cases like this molecule's fastest channel to check it. Against 5 measured rates of silanes' and aluminium alkyls' eliminations at high pressure, the rates were off by a mean factor of 18.1 in ωB97M-V, 19.8 in PBE0-D3(BJ) and 86.0 in r²SCAN-D4. As free-energy barriers, in ωB97M-V, 8 differences between them of over 0.2 eV (0.68 on average) were 29% off, and 100% had the right sign. So ωB97M-V missed our pass mark (tenfold, with differences under 50% off and 85% right in sign). No transition metal's rate was checked, nor the slowing at low pressure.", "searched": {"starts_of_the_molecule": 32, "channels_ranked_by_the_learned_potential": 10, "saddles_sought": 1, "saddles_that_it_found": 1}, "doubts": ["A molecule with a ring or a multiple bond often falls apart fastest by a shift of hydrogen, a retro-ene step or its ring's opening, which the total lacks."], "channels": [{"reaction": "CF3CHCHC(CF3)O → CF3CHCHCO + CF3", "how": "a covalent bond breaks", "products_less_the_molecule": {"enthalpy_at_298_K_kJ_per_mol": {"ωB97M-V": 328.8, "PBE0-D3(BJ)": 301.3, "r²SCAN-D4": 284.8, "ωB97M(2)": 333.4, "CCSD(T)": 339.3}, "agreement": "They agree on its sign, and span 55 kJ/mol, or 17% of ωB97M-V's.", "the_same_in_plane_waves": {"rev-vdW-DF2": 296.9, "r²SCAN+rVV10": 287.5, "optB88-vdW": 294.7, "RPBE": 256.0}, "PBE0-D3(BJ)_entropy_at_298_K_and_1_bar_J_per_mol_K": 199}, "ceiling_on_the_forward_rate_at_300_°C": {"log10_per_s_in_100_Pa_of_N2": {"ωB97M-V": -9.6, "PBE0-D3(BJ)": -7.1, "r²SCAN-D4": -5.6, "ωB97M(2)": -10.0, "CCSD(T)": -10.6}, "in_ωB97M-V": {"at_high_pressure": {"log10_per_s": -9.6, "Arrhenius_energy_kJ_per_mol": 329, "log10_of_the_prefactor_per_s": 20.4}, "log10_of_the_share_of_10_Pa_of_this_reactant_that_this_step_alone_would_split_at_equilibrium": -7.7}}}, {"reaction": "CF3CHCHC(CF3)O → CF2CCHC(CF3)O + HF", "how": "H moves from C to F through a ring of 4 atoms, and the bond between that F and C breaks", "products_less_the_molecule": {"enthalpy_at_298_K_kJ_per_mol": {"ωB97M-V": 192.4, "PBE0-D3(BJ)": 189.8, "r²SCAN-D4": 190.0, "ωB97M(2)": 194.9, "CCSD(T)": 188.8}, "agreement": "They agree on its sign, and span 6 kJ/mol, or 3% of ωB97M-V's.", "the_same_in_plane_waves": {"rev-vdW-DF2": 169.8, "r²SCAN+rVV10": 192.9, "optB88-vdW": 168.7, "RPBE": 146.6}, "PBE0-D3(BJ)_entropy_at_298_K_and_1_bar_J_per_mol_K": 150}, "saddle": {"notes": "It's the lowest of 32 tries with the learned potential, refined in PBE0-D3(BJ). Only the potential's own saddle, which lies close by, was followed downhill to both sides.", "over_the_molecule": {"enthalpy_at_298_K_kJ_per_mol": {"ωB97M-V": 312.4, "PBE0-D3(BJ)": 308.2, "r²SCAN-D4": 289.2, "ωB97M(2)": 317.9, "CCSD(T)": 327.0}, "agreement": "They agree on its sign, and span 38 kJ/mol, or 12% of ωB97M-V's.", "the_same_in_plane_waves": {"rev-vdW-DF2": 270.3, "r²SCAN+rVV10": 289.1, "optB88-vdW": 271.9, "RPBE": 270.4}, "PBE0-D3(BJ)_entropy_at_298_K_and_1_bar_J_per_mol_K": 2}, "in_PBE0-D3(BJ)": {"imaginary_wavenumber_cm⁻¹": 1583, "breaking": [{"bond": "C–H", "length_Å": 1.322, "PBE0_order": 0.48}, {"bond": "C–F", "length_Å": 2.039, "PBE0_order": 0.24}], "forming": [{"bond": "F–H", "length_Å": 1.206, "PBE0_order": 0.31}], "atoms_Å": "O 0.000 0.000 0.000; C 0.834 -0.696 0.514; C 1.718 -0.233 1.603; H 2.449 -0.913 2.021; C 1.590 1.012 2.040; H 1.976 1.975 2.860; C 0.658 1.978 1.550; F 0.899 2.742 0.563; F 1.578 3.107 2.977; F -0.527 2.092 1.998; C 1.030 -2.154 0.050; F 0.196 -2.485 -0.914; F 2.284 -2.317 -0.386; F 0.845 -2.980 1.086"}}, "forward_rate_at_300_°C": {"log10_per_s_in_100_Pa_of_N2": {"ωB97M-V": -15.3, "PBE0-D3(BJ)": -14.9, "r²SCAN-D4": -13.1, "ωB97M(2)": -15.8, "CCSD(T)": -16.6}, "in_ωB97M-V": {"at_high_pressure": {"log10_per_s": -15.3, "Arrhenius_energy_kJ_per_mol": 318, "log10_of_the_prefactor_per_s": 13.7}, "log10_of_the_share_of_10_Pa_of_this_reactant_that_this_step_alone_would_split_at_equilibrium": -2.8}}}, {"reaction": "CF3CHCHC(CF3)O → CF2CHCHC(CF3)O + F", "how": "a covalent bond breaks", "products_less_the_molecule": {"enthalpy_at_298_K_kJ_per_mol": {"ωB97M-V": 435.8, "PBE0-D3(BJ)": 411.4, "r²SCAN-D4": 409.6, "ωB97M(2)": 440.9, "CCSD(T)": 445.7}, "agreement": "They agree on its sign, and span 36 kJ/mol, or 8% of ωB97M-V's.", "the_same_in_plane_waves": {"rev-vdW-DF2": 432.8, "r²SCAN+rVV10": 413.4, "optB88-vdW": 424.2, "RPBE": 391.2}, "spin–orbit_shift_within_those_kJ_per_mol (only degenerate radicals' and atoms' first-order lowering)": -1.7, "PBE0-D3(BJ)_entropy_at_298_K_and_1_bar_J_per_mol_K": 147}, "ceiling_on_the_forward_rate_at_300_°C": {"log10_per_s_in_100_Pa_of_N2": {"ωB97M-V": -22.0, "PBE0-D3(BJ)": -19.8, "r²SCAN-D4": -19.6, "ωB97M(2)": -22.5, "CCSD(T)": -22.9}, "in_ωB97M-V": {"at_high_pressure": {"log10_per_s": -22.0, "Arrhenius_energy_kJ_per_mol": 436, "log10_of_the_prefactor_per_s": 17.8}, "log10_of_the_share_of_10_Pa_of_this_reactant_that_this_step_alone_would_split_at_equilibrium": -14.0}}}], "these_channels_together": {"conditions": "10 Pa of the vapour in 100 Pa of N2. In ωB97M-V at 300 °C the fastest is CF3CHCHC(CF3)O → CF3CHCHCO + CF3, which has only a ceiling. It's for single molecules, with no oligomer counted.", "fastest_of_them_at_300_°C": "the same in every method", "log10_of_the_ceiling_on_the_forward_rate_per_s": {"100 °C": {"ωB97M-V": -25.7, "PBE0-D3(BJ)": -21.9, "r²SCAN-D4": -19.6, "ωB97M(2)": -26.4, "CCSD(T)": -27.2}, "200 °C": {"ωB97M-V": -16.0, "PBE0-D3(BJ)": -12.9, "r²SCAN-D4": -11.1, "ωB97M(2)": -16.5, "CCSD(T)": -17.1}, "300 °C": {"ωB97M-V": -9.6, "PBE0-D3(BJ)": -7.1, "r²SCAN-D4": -5.6, "ωB97M(2)": -10.0, "CCSD(T)": -10.6}, "400 °C": {"ωB97M-V": -5.2, "PBE0-D3(BJ)": -3.0, "r²SCAN-D4": -1.8, "ωB97M(2)": -5.5, "CCSD(T)": -6.0}}, "spread_across_methods_in_powers_of_ten": {"100 °C": 7.6, "200 °C": 6.0, "300 °C": 5.0, "400 °C": 4.2}, "°C_at_which_the_ceiling_on_the_forward_rate_reaches_0.01_per_s": {"ωB97M-V": 495, "PBE0-D3(BJ)": 430, "r²SCAN-D4": 395, "ωB97M(2)": 505, "CCSD(T)": 520}, "°C_at_which_CF3CHCHC(CF3)O → CF3CHCHCO + CF3_alone_would_split_1%_of_10_Pa_of_its_reactant_at_equilibrium": {"ωB97M-V": 645, "PBE0-D3(BJ)": 570, "r²SCAN-D4": 525, "ωB97M(2)": 660, "CCSD(T)": 675}}, "species": [{"species": "CF3CHCHC(CF3)O", "spin_in_ωB97M-V": "singlet", "in_PBE0-D3(BJ)": {"bond_lengths_Å": {"C–O": [1.2], "C–C": [1.32, 1.48, 1.49, 1.55], "C–H": [1.08], "C–F": [1.32, 1.33, 1.34]}, "dipole_moment_D": 0.74, "highest_filled_level_eV": -8.87, "orbital_gap_eV": 5.6, "zero_point_energy_kJ_per_mol": 190.5, "entropy_at_298_K_J_per_mol_K": 436, "atoms_Å": "O 0.000 0.000 0.000; C 0.337 -0.778 -0.846; C 1.343 -0.510 -1.897; H 1.569 -1.291 -2.613; C 1.944 0.669 -1.945; H 1.711 1.445 -1.224; C 2.970 1.027 -2.969; F 4.127 1.349 -2.379; F 3.215 0.036 -3.828; F 2.572 2.091 -3.677; C -0.291 -2.190 -0.900; F 0.671 -3.114 -0.782; F -0.888 -2.372 -2.085; F -1.178 -2.375 0.056"}}, {"species": "CF3", "spin_in_ωB97M-V": "doublet", "in_PBE0-D3(BJ)": {"bond_lengths_Å": {"C–F": [1.31]}, "atoms_Å": "F 0.000 0.000 0.000; C -1.073 -0.667 -0.357; F -0.762 -1.827 -0.888; F -1.831 0.041 -1.162"}}, {"species": "CF3CHCHCO", "spin_in_ωB97M-V": "doublet", "in_PBE0-D3(BJ)": {"bond_lengths_Å": {"C–O": [1.15], "C–C": [1.33, 1.4, 1.48], "C–H": [1.08], "C–F": [1.34, 1.35]}, "atoms_Å": "O 0.000 0.000 0.000; C -0.058 -0.030 1.153; C -0.127 -0.044 2.485; H -0.040 0.934 2.947; C -0.301 -1.192 3.267; H -0.385 -2.178 2.836; C -0.313 -1.117 4.740; F 0.774 -1.694 5.293; F -0.348 0.148 5.188; F -1.374 -1.757 5.263"}}, {"species": "F", "spin_in_ωB97M-V": "doublet"}, {"species": "CF2CHCHC(CF3)O", "spin_in_ωB97M-V": "doublet", "in_PBE0-D3(BJ)": {"bond_lengths_Å": {"C–O": [1.21], "C–C": [1.35, 1.39, 1.44, 1.54], "C–H": [1.08], "C–F": [1.3, 1.32, 1.34]}, "atoms_Å": "O 0.000 0.000 0.000; C -0.106 -1.206 -0.090; C -0.350 -2.099 1.008; H -0.429 -3.162 0.822; C -0.482 -1.589 2.297; H -0.399 -0.521 2.456; C -0.712 -2.359 3.384; F -0.837 -1.895 4.594; F -0.839 -3.657 3.362; C 0.025 -1.885 -1.471; F 0.227 -1.006 -2.435; F -1.085 -2.581 -1.757; F 1.048 -2.753 -1.468"}}, {"species": "HF", "spin_in_ωB97M-V": "singlet", "in_PBE0-D3(BJ)": {"bond_lengths_Å": {"F–H": [0.92]}, "atoms_Å": "F 0.000 0.000 0.000; H -0.915 -0.015 -0.076"}}, {"species": "CF2CCHC(CF3)O", "spin_in_ωB97M-V": "singlet", "in_PBE0-D3(BJ)": {"bond_lengths_Å": {"C–O": [1.2], "C–C": [1.3, 1.48, 1.55], "C–H": [1.09], "C–F": [1.31, 1.32, 1.34]}, "atoms_Å": "O 0.000 0.000 0.000; C -1.166 -0.271 -0.022; C -1.677 -1.607 0.360; H -0.897 -2.303 0.658; C -2.936 -1.947 0.351; C -4.196 -2.261 0.334; F -4.818 -2.773 -0.699; F -5.011 -2.112 1.350; C -2.198 0.800 -0.463; F -2.879 0.380 -1.534; F -3.072 1.040 0.519; F -1.595 1.934 -0.771"}}], "relaxed_again_in_plane_waves": {"method": "From the same search, relaxed in rev-vdW-DF2 with the spin held, and with vibrations by finite differences. Its entropy is harmonic, at 1 bar, with softer modes raised to 50 cm⁻¹.", "species": [{"species": "CF3CHCHC(CF3)O", "in_rev-vdW-DF2": {"spin": "singlet", "entropy_at_298_K_J_per_mol_K": 452, "wavenumbers_cm⁻¹_(imaginary_as_negative)": "24 32 84 99 111 200 228 231 309 376 387 429 490 521 532 574 615 700 718 791 870 871 975 1026 1069 1073 1088 1142 1225 1234 1282 1309 1653 1739 3093 3106"}}]}, "run_times": ["search over shapes, conformers and spins, with the learned potential OrbMol-v2, 6 runs (2 to 14 atoms): 10 to 45 s each on 4 vCPUs (AMD EPYC, Intel Xeon).", "rev-vdW-DF2 relaxations and vibrations in plane waves, in the DFT code (14 atoms): 1,361 s on 8 vCPUs (AMD EPYC).", "single points in four functionals in plane waves, in the DFT code, 9 runs (1 to 14 atoms): 40 to 260 s each on 8 vCPUs (AMD EPYC).", "PBE0-D3(BJ) relaxations and vibrations, in the DFT code, 3 runs (12 to 14 atoms): 109 to 122 s each on 8 vCPUs (AMD EPYC).", "single points in four functionals, with PBE0's charges and bond orders, in the DFT code, 4 runs (12 to 14 atoms): 54 to 101 s each on 8 vCPUs (AMD EPYC).", "survey of the ways to fall apart, with the learned potential OrbMol-v2 (14 atoms): 41 s on 4 vCPUs (AMD EPYC).", "CCSD(T) in a triple-zeta basis, and MP2 in a quadruple-zeta one, in the DFT code, 4 runs (10 to 14 atoms): 242 to 571 s each on 16 vCPUs (AMD EPYC).", "PBE0-D3(BJ) relaxations and vibrations, in the DFT code, 4 runs (1 to 10 atoms): 5 to 142 s each on 4 vCPUs (AMD EPYC).", "single points in four functionals, with PBE0's charges and bond orders, in the DFT code, 4 runs (1 to 10 atoms): 7 to 52 s each on 4 vCPUs (AMD EPYC).", "CCSD(T) in a triple-zeta basis, and MP2 in a quadruple-zeta one, in the DFT code, 3 runs (1 to 4 atoms): 3 to 22 s each on 4 vCPUs (AMD EPYC).", "CCSD(T) in a triple-zeta basis, and MP2 in a quadruple-zeta one, in the DFT code, in which at least one calculation stopped for want of memory (13 atoms): 136 s on 16 vCPUs (AMD EPYC).", "CCSD(T) in a triple-zeta basis, and MP2 in a quadruple-zeta one, in the DFT code (13 atoms): 1,563 s on 32 vCPUs (AMD EPYC).", "search for a saddle point, with the learned potential OrbMol-v2 (14 atoms): 159 s on 4 vCPUs (Intel Xeon).", "PBE0-D3(BJ) saddle search and vibrations, in the DFT code (14 atoms): 100 s on 8 vCPUs (AMD EPYC)."]}